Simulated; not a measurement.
{"reaction": "Ga(NHtBu)3 → Ga(NH2)(NHtBu)2 + Me2C=CH2", "what": "Loss of an alkene from NHtBu in tris(tert-butylamido)gallium, in the gas", "ligands": {"NHtBu": "tert-butylamido", "NH2": "amido"}, "about": "Each species is calculated as one uncharged molecule in vacuum, in its lowest form found, whatever its form in a real solid, liquid or vapour. Molecules are chosen to fill series, and some have never been made.", "series": ["Loss of an alkene from NHtBu in M(NHtBu)3, in the gas", "Loss of an alkene from X in GaX3, in the gas", "Loss of an alkene from NHtBu in Ga(NHtBu)Z2, in the gas"], "method": {"program": "The DFT code, in Gaussian basis sets, with all electrons and scalar relativity (X2C).", "structures": "Shapes, conformers and spins were searched with the learned potential OrbMol-v2. The lowest few of each spin were then relaxed in PBE0-D3(BJ), which also gave the harmonic vibrations. That used x2c-TZVPPall on C and H, and the energies' basis on other atoms.", "energies": "Single points on those structures, each with a search for lower electronic states, in x2c-TZVPPall (quadruple zeta from K on) with added diffuse functions, and with no counterpoise correction. Open shells are unrestricted, and so is a singlet where that lowers it. Each species has the spin that is lowest in ωB97M-V, which is the main method. ωB97M(2) is a double hybrid.", "CCSD(T)": "On restricted Hartree–Fock orbitals, in x2c-TZVPPall, plus MP2's change on going to x2c-QZVPPall with added diffuse functions. Hf to Hg instead have cc-pwCVTZ-PP and cc-pwCVQZ-PP, with core potentials. The valence is correlated, with any shells just under it, and the rest is frozen. It isn't extrapolated to a complete basis.", "thermal_terms": "An ideal gas at 1 bar, of rigid rotors with PBE0-D3(BJ)'s unscaled harmonic vibrations. The entropy of modes under about 100 cm⁻¹ is damped by Grimme's formula. Only one conformer counts, so entropies and free energies of floppy molecules are rough. All the methods share these terms, and the spin–orbit shift.", "charges_and_bond_orders": "Intrinsic charges and spin populations come from the DFT code's own form of intrinsic atomic orbitals, and bond orders are Wiberg–Mayer indices in similar orbitals.", "spin_orbit_coupling": "Only degenerate radicals' first-order lowering is counted, from their PBE0 orbitals, or for a free atom from the DFT code's built-in PBE atom."}, "check_against_measurements": "This kind of step is unchecked, as the check had no such case. On 16 measured enthalpies of reductive elimination (of H2, CH4, SiH4 or a halogen, mostly from groups 13 and 14), ωB97M-V is off by a mean of 11 kJ/mol (3.7%), and passes the marks that were set beforehand.", "check_of_the_search": "Of 139 random reactions that were searched again, with 2.5 times the effort and other random starts, 0 of 263 species and 2 of 32 saddles came out over 4 kJ/mol lower. The largest fall in a barrier was 41 kJ/mol (13%). The reaction enthalpies moved by a mean of 0.1 kJ/mol (0.04%). That leaves out 1 whose repeat hadn't ended.", "products_less_reactants": {"enthalpy_at_298_K_kJ_per_mol": {"ωB97M-V": 62.0, "PBE0-D3(BJ)": 67.5, "r²SCAN-D4": 60.2, "ωB97M(2)": 64.9, "CCSD(T)": 61.9}, "agreement": "The 5 values agree on its sign. They span 7 kJ/mol, or 12% of ωB97M-V's.", "its_parts_kJ_per_mol": {"ωB97M-V electronic energy": 71.2, "spin–orbit shift": 0.0, "PBE0-D3(BJ) zero-point energy": -11.0, "heating to 298 K": 1.8}, "PBE0-D3(BJ)_entropy_at_298_K_J_per_mol_K": 202, "ωB97M-V_Gibbs_energy_at_1_bar_kJ_per_mol": {"298 K": 2, "500 K": -42, "700 K": -85}, "D3(BJ)_dispersion's_part_of_PBE0's_value_kJ_per_mol": 20.4}, "barrier": {"path": "One step, in the reactant's spin, in which a hydrogen moves from the alkyl group's second carbon to the ligand's donor atom, whose bond to that group breaks. No other mechanism was searched, and one may be faster.", "search": "It's the lowest found in 48 tries with the learned potential OrbMol-v2, refined in PBE0-D3(BJ). Only the potential's own saddle, which lies close by, was followed downhill to both sides.", "check_against_measurements": "This kind of step is unchecked, as the check had no such case. A check on 9 measured activation energies (of β-hydride elimination from alkyls of B, Al and Ga, and of the decay of SiH4, Si2H6 and GeH4) missed its marks, as only 5 gave a saddle in PBE0. With ωB97M-V added for such saddles, 9 of the same cases give one, and ωB97M-V is off by a mean of 10 kJ/mol (6.3%), and most on Si2H6, whose saddle lies under its products. Its changes between like molecules are 83% off, and too few are clear for a verdict.", "from_the_separate_reactants_to_the_saddle_without_tunnelling": {"enthalpy_at_298_K_kJ_per_mol": {"ωB97M-V": 270.7, "PBE0-D3(BJ)": 263.4, "r²SCAN-D4": 258.9, "ωB97M(2)": 274.9, "CCSD(T)": 274.3}, "agreement": "The 5 values agree on its sign. They span 16 kJ/mol, or 6% of ωB97M-V's.", "its_parts_kJ_per_mol": {"ωB97M-V electronic energy": 286.1, "spin–orbit shift": 0.0, "PBE0-D3(BJ) zero-point energy": -13.5, "heating to 298 K": -1.9}, "PBE0-D3(BJ)_entropy_at_298_K_J_per_mol_K": -2, "ωB97M-V_Gibbs_energy_at_1_bar_kJ_per_mol": {"298 K": 271, "500 K": 272, "700 K": 273}, "D3(BJ)_dispersion's_part_of_PBE0's_value_kJ_per_mol": -4.4}, "saddle_in_PBE0-D3(BJ)": {"imaginary_wavenumber_cm⁻¹": 1152, "breaking": [{"bond": "C–H", "length_Å": 1.681, "order": 0.3}, {"bond": "N–C", "length_Å": 1.562, "order": 0.85}], "forming": [{"bond": "N–H", "length_Å": 1.149, "order": 0.56}], "moving_hydrogen's_intrinsic_charge_e": 0.29, "centre's_intrinsic_charge_e": 0.94, "atoms_Å": "Ga 0.000 0.000 0.000; C 0.814 -1.276 3.137; C -0.600 -1.249 2.602; C -1.358 0.063 2.734; C -1.437 -2.414 3.095; N -0.279 -1.533 1.099; H 1.202 -0.276 3.350; H 0.738 -1.822 1.549; H 0.924 -1.899 4.025; H -1.579 0.249 3.785; H -2.307 0.071 2.186; H -0.743 0.903 2.390; H -0.880 -3.347 2.993; H -1.666 -2.275 4.152; H -2.383 -2.505 2.552; H -0.854 -2.267 0.692; C 1.591 2.540 -1.159; C 2.326 1.871 -0.007; C 3.745 1.515 -0.449; C 2.387 2.829 1.183; N 1.629 0.655 0.371; H 2.120 3.437 -1.484; H 1.517 1.864 -2.014; H 0.586 2.843 -0.852; H 4.278 1.008 0.359; H 4.312 2.409 -0.720; H 3.717 0.843 -1.308; H 1.380 3.105 1.499; H 2.887 2.354 2.029; H 2.936 3.741 0.933; H 2.056 0.171 1.153; C -2.925 -1.110 -0.949; C -2.536 0.225 -1.565; C -2.754 0.163 -3.075; C -3.409 1.330 -0.968; N -1.126 0.502 -1.318; H -2.836 -1.085 0.140; H -3.963 -1.346 -1.187; H -2.296 -1.914 -1.338; H -3.804 -0.018 -3.314; H -2.463 1.107 -3.543; H -2.152 -0.633 -3.514; H -4.469 1.153 -1.166; H -3.264 1.388 0.112; H -3.143 2.299 -1.396; H -0.821 1.319 -1.826"}}, "rates": {"method": "Transition-state theory for this one path, with no tunnelling or recrossing. It's capped where the step or its reverse would outrun the collisions of hard spheres 5 Å across. It's the forward rate alone, in the high-pressure limit, so a small molecule at a reactor's pressure can be far slower, and a surface far faster. The rates aren't checked against measurements, and an error of 10 kJ/mol changes one 8-fold at 300 °C. The methods share their entropies, whose error can be tenfold too, and isn't in the spread.", "200 °C": {"log10_of_the_rate_per_s": {"ωB97M-V": -17.0, "PBE0-D3(BJ)": -16.2, "r²SCAN-D4": -15.7, "ωB97M(2)": -17.5, "CCSD(T)": -17.4}, "spread_across_methods_in_powers_of_ten": 1.8, "in_ωB97M-V": {"set_by": "the saddle", "ΔH_kJ_per_mol": 270, "log10_of_the_prefactor_of_exp(−ΔH/RT)_per_s": 12.8}}, "300 °C": {"log10_of_the_rate_per_s": {"ωB97M-V": -11.8, "PBE0-D3(BJ)": -11.1, "r²SCAN-D4": -10.7, "ωB97M(2)": -12.1, "CCSD(T)": -12.1}, "spread_across_methods_in_powers_of_ten": 1.5, "in_ωB97M-V": {"set_by": "the saddle", "ΔH_kJ_per_mol": 269, "log10_of_the_prefactor_of_exp(−ΔH/RT)_per_s": 12.8}}, "400 °C": {"log10_of_the_rate_per_s": {"ωB97M-V": -8.1, "PBE0-D3(BJ)": -7.5, "r²SCAN-D4": -7.1, "ωB97M(2)": -8.4, "CCSD(T)": -8.3}, "spread_across_methods_in_powers_of_ten": 1.2, "in_ωB97M-V": {"set_by": "the saddle", "ΔH_kJ_per_mol": 269, "log10_of_the_prefactor_of_exp(−ΔH/RT)_per_s": 12.8}}}, "species": [{"species": "Ga(NHtBu)3", "name": "tris(tert-butylamido)gallium", "formula": "C12H30GaN3", "spin": "singlet", "starts_relaxed": {"by the learned potential": 48, "by DFT, until clearly higher": 2}, "in_PBE0-D3(BJ)": {"bonds_to_the_centre": [{"ligand": "NHtBu", "count": 3, "distances_Å": {"Ga–N": 1.822}, "bond_order": 0.95, "relaxed_force_constant_N_per_m": 316, "ligand's_intrinsic_charge_e": -0.31}], "angles_degrees": {"N–Ga–N": [120]}, "centre's_charge_e": {"intrinsic": 0.92, "Bader": 1.66}, "dipole_moment_D": 0.85, "highest_filled_level_eV": -6.16, "orbital_gap_eV": 5.77, "zero_point_energy_kJ_per_mol": 1086.3, "entropy_at_298_K_J_per_mol_K": 640, "strongest_harmonic_infrared_bands_[cm⁻¹,km/mol]": [[1259, 295], [1398, 150], [3036, 157], [3122, 212], [3131, 160]], "atoms_Å": "Ga 0.000 0.000 0.000; C -0.729 -0.136 3.414; C -0.608 -1.387 2.540; C -1.605 -2.433 3.027; C 0.804 -1.956 2.646; N -0.904 -1.095 1.142; H -1.739 0.274 3.349; H -0.034 0.638 3.080; H -0.511 -0.354 4.463; H -1.414 -2.702 4.067; H -1.536 -3.336 2.418; H -2.627 -2.050 2.963; H 1.541 -1.258 2.241; H 1.066 -2.161 3.686; H 0.877 -2.884 2.077; H -1.874 -1.251 0.921; C 2.901 0.951 -1.467; C 2.419 1.687 -0.220; C 3.621 2.030 0.653; C 1.711 2.983 -0.626; N 1.538 0.811 0.544; H 3.544 1.591 -2.074; H 3.464 0.060 -1.181; H 2.060 0.629 -2.084; H 3.303 2.561 1.555; H 4.324 2.671 0.119; H 4.143 1.120 0.955; H 0.836 2.768 -1.244; H 1.368 3.520 0.261; H 2.371 3.642 -1.195; H 1.628 0.960 1.536; C -1.660 -1.945 -2.221; C -1.723 -0.427 -2.365; C -1.691 -0.064 -3.845; C -3.023 0.098 -1.750; N -0.551 0.164 -1.729; H -1.612 -2.240 -1.171; H -2.538 -2.416 -2.667; H -0.767 -2.331 -2.716; H -2.540 -0.500 -4.374; H -1.736 1.021 -3.977; H -0.772 -0.430 -4.307; H -3.902 -0.341 -2.229; H -3.068 -0.136 -0.683; H -3.079 1.184 -1.853; H -0.236 0.990 -2.211"}}, {"species": "Ga(NH2)(NHtBu)2", "name": "amidobis(tert-butylamido)gallium", "formula": "C8H22GaN3", "spin": "singlet", "starts_relaxed": {"by the learned potential": 40, "by DFT, until clearly higher": 2}, "in_PBE0-D3(BJ)": {"bonds_to_the_centre": [{"ligand": "NH2", "count": 1, "distances_Å": {"Ga–N": 1.825}, "bond_order": 0.95, "relaxed_force_constant_N_per_m": 295, "ligand's_intrinsic_charge_e": -0.35}, {"ligand": "NHtBu", "count": 2, "distances_Å": {"Ga–N": 1.818}, "bond_order": 0.95, "relaxed_force_constant_N_per_m": 321, "ligand's_intrinsic_charge_e": -0.31}], "angles_degrees": {"N–Ga–N": [115, 122, 124]}, "centre's_charge_e": {"intrinsic": 0.96, "Bader": 1.67}, "dipole_moment_D": 0.82, "highest_filled_level_eV": -6.14, "orbital_gap_eV": 5.69, "zero_point_energy_kJ_per_mol": 792.0, "entropy_at_298_K_J_per_mol_K": 553, "strongest_harmonic_infrared_bands_[cm⁻¹,km/mol]": [[1261, 137], [1382, 96], [3036, 117], [3122, 95], [3130, 137]], "atoms_Å": "Ga 0.000 0.000 0.000; N -1.171 -0.698 -1.213; H -1.438 -0.164 -2.023; H -1.086 -1.671 -1.462; C -0.021 2.882 -1.926; C -0.523 2.854 -0.480; C -2.034 2.649 -0.462; C -0.191 4.183 0.189; N 0.115 1.791 0.290; H -0.234 1.933 -2.426; H 1.060 3.034 -1.949; H -0.494 3.681 -2.502; H -2.539 3.419 -1.049; H -2.406 2.691 0.563; H -2.309 1.676 -0.875; H -0.662 5.015 -0.338; H 0.889 4.356 0.189; H -0.541 4.186 1.223; H 0.949 2.107 0.756; C 2.151 0.277 2.416; C 1.728 -1.162 2.161; C 0.906 -1.662 3.351; C 2.974 -2.034 2.006; N 0.948 -1.234 0.936; H 2.779 0.338 3.306; H 1.279 0.914 2.579; H 2.724 0.664 1.570; H 0.014 -1.045 3.478; H 1.483 -1.634 4.279; H 0.583 -2.692 3.185; H 3.580 -2.027 2.914; H 3.583 -1.678 1.173; H 2.692 -3.070 1.799; H 0.725 -2.190 0.702"}}, {"species": "Me2C=CH2", "name": "isobutene", "formula": "C4H8", "smiles": "C=C(C)C", "spin": "singlet"}], "run_times": ["search over shapes, conformers and spins, with the learned potential OrbMol-v2, 3 runs (12 to 46 atoms): 18 to 596 s each on 4 vCPUs (AMD EPYC, Intel Xeon).", "PBE0-D3(BJ) relaxations and vibrations, in the DFT code, 2 runs (34 to 46 atoms): 483 to 772 s each on 16 vCPUs (AMD EPYC).", "single points in four functionals, with PBE0's charges and bond orders, in the DFT code, 3 runs (34 to 46 atoms): 229 to 381 s each on 16 vCPUs (AMD EPYC).", "PBE0-D3(BJ) relaxations and vibrations, in the DFT code (12 atoms): 16 s on 4 vCPUs (AMD EPYC).", "single points in four functionals, with PBE0's charges and bond orders, in the DFT code (12 atoms): 53 s on 4 vCPUs (AMD EPYC).", "CCSD(T) in a triple-zeta basis, and MP2 in a quadruple-zeta one, in the DFT code, 3 runs (34 to 46 atoms): 55 to 194 s each on one H200.", "CCSD(T) in a triple-zeta basis, and MP2 in a quadruple-zeta one, in the DFT code (12 atoms): 16 s on 8 vCPUs (AMD EPYC).", "search for the saddle point, with the learned potential OrbMol-v2 (46 atoms): 2,211 s on 4 vCPUs (AMD EPYC).", "PBE0-D3(BJ) saddle search and vibrations, in the DFT code (46 atoms): 567 s on 16 vCPUs (AMD EPYC)."]}